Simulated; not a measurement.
{"formula": "Ga2VO4", "space_group": "Imma", "property": "band gap", "method": {"name": "HSE06, without phonons or spin–orbit coupling", "program": "dft", "known_error": "In our tests on seven magnetic oxides of Ti or V, HSE06's gap was 0.9 to 2.2 eV wider than the measured one."}, "notes": ["Those differ slightly, which adds to the error of any difference between the runs, and can by itself fail a check.", "Whether the gap is direct is judged in the zone of the magnetic cell, which is twice as large as the crystal's primitive cell and folds its bands.", "HSE06 can hold up moments and open a false gap in a compound that is really a metal, as many with one d electron or a mixed valence are.", "The remaining notes are on the crystal's structure and ground state.", "r²SCAN+U can choose the wrong magnetic order, or give one to a crystal that really has none."], "caution": "The crystal's structure or ground state is in some doubt; see the notes after the results.", "values": {"band_gap_eV": 0.64, "gap_type": "indirect", "least_direct_gap_eV": 0.87, "sizes_of_the_largest_moments_within_atomic_spheres_μB": {"V": 2.16}}, "structure": {"cell": {"a": 5.754, "b": 6.038, "c": 8.413}, "sites": [["Ga", "4a", 0, 0, 0], ["Ga", "4e", 0, 0.25, 0.6357], ["V", "4c", 0.25, 0.25, 0.25], ["O", "8h", 0, -0.002, 0.2333], ["O", "8i", 0.2359, 0.25, 0.9992]], "relaxed_in": "r²SCAN+U (U = 1 eV on V)", "starting_structure": "a calculated one from the Alexandria database"}, "ground_state": {"method": "r²SCAN+U", "program": "dft", "energy_above_hull_meV_per_atom": 49, "band_gap_eV": 0.0, "magnetic_order": "antiferromagnetic"}, "notes_on_the_results": {"notes": ["The structure was relaxed as a metal's, since r²SCAN+U leaves it no gap.", "The remaining notes are on the crystal's structure and ground state.", "The crystal comes out as a metal with its U, which suits insulators: a U favours moments, and an order of charges or orbitals that would open a gap can be missed."]}, "run_times": {"this_property": ["HSE06 single point with band energies, 2 runs (28 atoms, 64 k-points, bands at 5 k-points, spin-polarised): 2.3 to 2.8 min each on 16 vCPUs (AMD EPYC).", "PBEsol+U single point, 2 runs (28 atoms, 15 k-points, spin-polarised): 13 to 16 s each on 4 vCPUs (AMD EPYC).", "PBEsol+U search for the lowest filling of the orbitals (28 atoms, 15 k-points, spin-polarised, light settings): 11 s on 4 vCPUs (AMD EPYC).", "HSE06 single point with band energies (28 atoms, 64 k-points, bands at 5 k-points, spin-polarised): 7.1 min on 32 vCPUs (AMD EPYC).", "Together these used 5.2 vCPU-hours."]}}